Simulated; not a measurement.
{"formula": "PbTiO3", "space_group": "P4mm", "property": "point defect", "of": {"defect": "interstitial Cr"}, "method": {"name": "HSE06 supercell at one k-point, with the atoms relaxed from where r²SCAN left them after a search in PBEsol, and corrected for its size, with r²SCAN's changes of energy in a larger supercell of 125 atoms", "program": "VASP 6.6.1, with our DFT code for the band gap and the permittivities, and pydefect 0.10.1 for the correction", "known_error": "Twelve levels of V to Ni in five semiconductors, none an oxide or halide, lay 0.2 eV too near the valence band on average and up to 0.75; those tests had no larger supercell and no relaxation in the hybrid. This method failed a later check on impurities of many sorts, though it would have passed without the cases in Ge. It missed 11 of 52 measured levels, and we allowed at most a fifth. With each missed one put at a band edge, it was off by 17% of the gap on average, and a guess of mid-gap by 24%. That leaves out 54 more, which it hadn't settled or hadn't been run for. Of the 33 in hosts other than Ge it missed 2, and was off by 9%, against that guess's 24%."}, "notes": ["Charges from +6 to 0 were calculated, in a supercell of 60 atoms whose images lie 9.7 Å apart. There, at one mean-value k-point, away from Γ, VASP relaxed 47 defect structures with PBEsol, and then, with r²SCAN, the best at each charge that the defect held. A relaxation stops, often at its first step in the second functional, once it is predicted to gain under 4 meV more in the first or 8 meV in the second, and that gain is counted. One that runs out of steps may have up to 50 meV left. The size correction (after Kumagai and Oba) uses a static permittivity of 17 to 52 by axis.", "Only its likeliest places were calculated, so a lower one may have been missed. Only the nearest neighbours are listed, so longer bonds may be left out.", "In such a compound of Pb and Ti, HSE06's gap may be too wide as well as too narrow, and the levels' depths err with it.", "The remaining notes are on the crystal's structure and ground state.", "The gap in r²SCAN is typically 20 to 30% too narrow, by our tests."], "caution": "Some of these results are doubtful; see the notes after them.", "structure": {"cell": {"a": 3.842, "c": 4.486}, "sites": [["Pb", "1a", 0, 0, 0], ["Ti", "1b", 0.5, 0.5, 0.4515], ["O", "1b", 0.5, 0.5, 0.8397], ["O", "2c", 0.5, 0, 0.3486]], "relaxed_in": "r²SCAN", "starting_structure": "a measured one from the Crystallography Open Database"}, "values": {"host_band_gap_eV": 3.12, "stable_charges": [6, 3, 2, 1, 0], "further_charges_may_be_stable": true, "transition_levels": [{"charges": "+6/+3", "above_valence_band_eV": 0.19, "below_conduction_band_eV": 2.93}, {"charges": "+3/+2", "above_valence_band_eV": 0.76, "below_conduction_band_eV": 2.36}, {"charges": "+2/+1", "above_valence_band_eV": null, "below_conduction_band_eV": null}, {"charges": "+1/0", "above_valence_band_eV": null, "below_conduction_band_eV": null}], "capture_of_a_carrier": {"charge_before": 3, "captures": "electron", "zero_phonon_line_eV": 2.36, "relaxation_energy_eV": 0.79, "mean_phonon_energy_meV": 77, "huang_rhys_factor": 10.2, "classical_barrier_to_nonradiative_capture_eV": 0.79, "emission_peak_if_radiative_eV": 1.57, "emission_width_at_300_K_eV": 0.61}}, "ground_state": {"method": "r²SCAN", "program": "our DFT code", "energy_above_hull_meV_per_atom": 0, "magnetic_order": "none"}, "notes_on_the_results": {"notes": ["VASP then relaxed the perfect cell and seven of the defect's structures in HSE06, on the same lattice. The perfect cell's atoms moved by up to 0.03 Å, which gained 0.11 eV, and the defect's structures were given the same moves beforehand. The valence-band top is the perfect cell's highest level, moved by r²SCAN's step from its k-point to the true top. The gap of 3.12 eV is HSE06's by our DFT code on r²SCAN's structure, plus the 0.06 eV by which relaxing widened it at the cell's k-point. These values leave out spin–orbit coupling, which narrows the ground state's gap by 0.02 eV.", "A carrier is widely spread in the hybrid. In so small a cell its exchange with itself and the size correction then make its level too deep, so that isn't settled.", "With r²SCAN, VASP also relaxed the states that are stable or nearly so in a larger supercell, of 125 atoms whose images lie 12.4 Å apart, and corrected them likewise. That changed their energies by +0.19 eV at +6, +0.17 eV at +5, −0.09 eV at +4, −0.12 eV at +3, −0.10 eV at +2, −0.03 eV at +1 and 0.00 eV at 0. HSE06 wasn't run in that cell, and its energies at those charges are given the same changes. A still larger cell might move a level by up to as much again, either way.", "As the Fermi level rises through the gap, the defect's charge goes from +6 to +3, then +2, then +1, then 0. (+6/+3) lies 0.19 eV above the valence-band top and 2.93 eV below the conduction-band bottom. It takes more than one electron at once (negative U), and there the charge +5 lies 0.84 eV higher and +4 lies 0.22 eV higher. (+3/+2) lies 0.76 eV above the valence-band top and 2.36 eV below the conduction-band bottom. (+2/+1) isn't settled, and came out 2.72 eV above the valence-band top and 0.41 eV below the conduction-band bottom. (+1/0) isn't settled, and came out 2.92 eV above the valence-band top and 0.21 eV below the conduction-band bottom. No negative state was found to be stable in the gap.", "Counting from the valence-band top, the study from r²SCAN's energies, in HSE06's gap of 3.06 eV on r²SCAN's structure, has (+6/+4) at 0.12 eV; (+4/+3) at 0.25 eV; (+3/+2) at 0.85 eV; (+2/0) at 2.75 eV. Not all of that study's levels are settled.", "At a charge of +3, with three unpaired electrons and 90% of the atoms' spin on one Cr, it has 4 O at 1.83 to 1.89 Å, and one Pb atom has moved 1.1 Å away from it. At a charge of +2, with four unpaired electrons and 91% of the atoms' spin on one Cr, it has 4 O at 1.93 Å, and one Pb atom has moved 1.0 Å away from it. At a charge of +6, with two unpaired electrons and 91% of the atoms' spin on one Cr, it has 5 O at 1.74 to 1.90 Å, and one Pb atom has moved 1.8 Å away from it. At a charge of +1, with three unpaired electrons and 68% of the atoms' spin on one Cr, it has 4 O at 1.94 Å, and one Pb atom has moved 1.0 Å away from it. At a charge of 0, with two unpaired electrons and 64% of the atoms' spin on one Cr, it has 4 O at 1.95 Å, and one Pb atom has moved 0.9 Å away from it.", "The defect's own relaxation in HSE06 gained 0.12 eV at +6, 0.08 eV at +5, 0.02 eV at +4, 0.04 eV at +3, 0.05 eV at +2, 0.02 eV at +1 and 0.02 eV at 0. At a charge of +1 and 0 a carrier has a wide orbital, which in so small a cell gains up to 0.16 eV too much by exchange with itself, so it may be bound that much less.", "At a charge of +3 the defect can capture an electron from the conduction-band bottom, which frees 2.36 eV. The atoms then move, by 1.9 amu^½ Å in mass-weighted distance, and give 0.79 eV to phonons, so the emission peaks at 1.57 eV. Of that relaxation, 0.28 eV is the correction for the cell's size, mostly for the ions' polarisation beyond it. The motion and its forces are only those within the cell. By the forces that set off that motion, the phonons' mean energy is 77 meV, and so the Huang–Rhys factor is 10. That makes the band 0.58 eV wide at half its height in the cold, and 0.61 eV at 300 K. The two states' parabolas cross 0.79 eV up, which is the classical barrier to capture without light. Any error in HSE06's gap passes into these energies. Stiff modes rule the phonons' mean energy, so the Huang–Rhys factor is a lower bound. This isn't the light of a transition within Cr's own d or f shells, which wasn't calculated. In our one test, HSE06 put the emission of C in GaN 0.6 eV too low.", "Where Cr has a partly filled d or f shell, its levels are less sure, since its starting structures and spins come from semilocal functionals, and a hybrid too can misplace such a shell. No run was made at a negative charge, since the search stops where PBEsol shows no level of the defect's own for more electrons, so such a state isn't ruled out. That near the valence-band top, and at so high a charge, (+6/+3) may not lie in the gap at all, given the error of the correction for the cell's size. At a charge of +6 the correction for the cell's size is 2.3 eV. It takes the charge as a point, and hasn't been tested here at so high a charge, so what rests on that state is less sure than usual.", "The functionals r²SCAN and HSE06 agree that this defect can turn positive (a donor level), but not on its charges: in r²SCAN it is stable at a charge of +6, +4, +3, +2 and 0; in HSE06 at +6, +3, +2, +1 and 0. A level counts here however deep it is, and needn't dope the crystal. Further charges may be stable in each. The defect has no settled list of charges in DD-RSH-CAM. The one level that can be compared is (+3/+2): r²SCAN and HSE06 put it 28% and 24% of the way up their gaps, and differ by 4% of the gap. Levels that aren't settled in r²SCAN, HSE06 or DD-RSH-CAM are left out of this comparison, and the functionals may differ more on those. These results aren't independent: each hybrid starts from r²SCAN's structures and spins and tries no other charge, and r²SCAN takes HSE06's band edges.", "The remaining notes are on the crystal's structure and ground state.", "Its cell's c ends 8% longer than in the measured structure from which it began, which is beyond the usual error."]}, "run_times": {"this_property": ["Our DFT code, r²SCAN single point, 2 runs (5 atoms): 3 s (150 k-points) and 5 s (588 k-points) on 4 vCPUs (AMD EPYC).", "Our DFT code, HSE06 single point with band energies (5 atoms, 180 k-points, bands at 2 k-points): 19 s on 16 vCPUs (AMD EPYC).", "Our DFT code, r²SCAN single point with band energies (5 atoms, 256 k-points, bands at 4 k-points): 7 s on 4 vCPUs (Intel Xeon).", "Our DFT code, r²SCAN DFPT Γ-point phonons, permittivity and Born charges with their ground state (5 atoms, 150 k-points, further k-points of its own for the field's response): 19 s on 4 vCPUs (Intel Xeon 6975P-C).", "pydefect, finite-size charge corrections, 62 runs: 2 to 4 s each on 4 vCPUs, summing to 2.6 min.", "Its runs, timed or not, include those on the perfect crystal, and the semilocal search for the defect's structures."]}}